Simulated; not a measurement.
{"formula": "Fe4RhPd4", "space_group": "I4/mmm", "property": "relaxed structure and formation energy", "method": {"name": "r²SCAN", "program": "dft", "known_error": "On magnetic metals in our tests, it missed measured formation enthalpies by 0.08 eV per atom and volumes by 2% on average. Its competing phases and elements may have used any of our builds. Put on one zero, their energies agreed within 0.13 meV per atom in nine of ten, but about one magnetic run in fifty ended in another state."}, "notes": ["A learned potential took the relaxation's first steps, and DFT finished it. No distortion of lower symmetry was looked for, except any that an order of spins or orbitals brings, so the crystal may be unstable against one.", "The hull is built from a list of measured and predicted phases of these elements, in the same method. Most of those were relaxed by a learned potential and then loosely by DFT, which in a few left the potential's cell as it was.", "In our tests the cohesive energies of 22 transition metals missed by 0.4 eV per atom on average, and a compound carries its elements' errors in proportion.", "The states at the Fermi level are averaged over about 0.1 eV.", "The formation energy is relative to ferromagnetic bcc Fe, fcc Rh and fcc Pd (ferromagnetic in r²SCAN, unlike the real metal; the moments lower that metal by about 10 meV per Pd atom).", "Our list of phases has no other structure of this formula, so none was compared.", "r²SCAN puts the magnetic metals Cr, Fe and Co too low in energy beside many of their compounds, so one that has been made can seem unstable, most of all where that element is among its competing phases. In our tests, the formation energies of CoSb, Co₂P, Zr₂Co, HfCo₂, FeGe, FeSi and Cr₃Si lay about 0.1 to 0.2 eV per atom above measured ones, but those of Pt's alloys with Cr or Fe (CrPt₃, FePt, FePt₃ and Fe₃Pt) lay about as far below.", "The calculation leaves out spin–orbit coupling, which is strong on Rh, and can change or remove the moments, and with them the order and any gap.", "r²SCAN can give a metal moments that are too large, or that the real one lacks, and can choose the wrong order."], "values": {"formation_energy_eV_per_atom": -0.086, "energy_above_hull_meV_per_atom": 87, "cohesive_energy_eV_per_atom": 4.59, "band_gap_eV": 0.0, "states_at_fermi_level_per_eV_per_atom": 0.52, "unenhanced_sommerfeld_coefficient_mJ_per_K2_per_mol_of_atoms": 1.23, "density_g_per_cm3": 10.02, "volume_Å3_per_atom": 13.84, "magnetic_order": "ferromagnetic", "kind_of_order_is_decided_in_this_method": true, "net_moment_μB_per_formula_unit": 15.23, "dimensions_of_bonding": 3, "is_polar": false, "nearest_neighbours_Å": {"Fe–Pd": 2.59, "Fe–Rh": 2.62}, "neighbours": {"Fe": "6 Pd (2 at 2.59 and 4 at 2.74 Å), 5 Fe (1 at 2.62 and 4 at 2.74 Å) and 1 Rh at 2.62 Å [cuboctahedron]", "Rh": "4 Fe at 2.62 Å and 8 Pd at 2.76 Å [cuboctahedron]", "Pd": "6 Fe (2 at 2.59 and 4 at 2.74 Å), 4 Pd at 2.68 Å and 2 Rh at 2.76 Å [cuboctahedron]"}, "lowest_mixture_of_other_formulas": [{"formula": "FePd2", "space_group": "I4/mmm", "share_of_atoms": 0.667, "formation_energy_eV_per_atom": -0.161, "structure_is_from": "Alexandria"}, {"formula": "Fe5Rh3", "space_group": "Cmmm", "share_of_atoms": 0.222, "formation_energy_eV_per_atom": -0.212, "structure_is_from": "Alexandria"}, {"formula": "Fe3Rh", "space_group": "P4/mmm", "share_of_atoms": 0.111, "formation_energy_eV_per_atom": -0.165, "structure_is_from": "Alexandria"}], "energy_above_that_mixture_meV_per_atom": 87}, "structure": {"cell": {"a": 7.865, "c": 4.028}, "sites": [["Fe", "8i", 0.3336, 0, 0], ["Rh", "2a", 0, 0, 0], ["Pd", "8h", 0.3298, 0.3298, 0]], "relaxed_in": "r²SCAN", "before_relaxation": {"source": "a calculated one from the Alexandria database", "space_group": "I4/mmm", "cell": {"a": 8.02, "c": 3.909}, "sites": [["Fe", "8i", 0.3375, 0, 0], ["Rh", "2a", 0, 0, 0], ["Pd", "8h", 0.3309, 0.3309, 0]]}}, "run_times": {"relaxation_and_ground_state": ["The learned potential PET-OMat, first guess at the structure, which DFT may not use (9 atoms): 8 s on 4 vCPUs (Intel Xeon).", "r²SCAN single point, 11 runs: from 7 s (9 atoms, 320 k-points, light settings) to 50 s (18 atoms, 160 k-points, spin-polarised, light settings) on 4 vCPUs, summing to 4.3 min.", "r²SCAN single point, 8 runs (spin-polarised): from 8 s (18 atoms, 160 k-points, light settings) to 70 s (18 atoms, 180 k-points, light settings) on 16 vCPUs, summing to 3.1 min.", "r²SCAN relaxation, 4 runs (spin-polarised): from 20 s (9 atoms, 320 k-points, 6 steps) to 60 s (18 atoms, 384 k-points, 5 steps) on 16 vCPUs, summing to 2.7 min.", "r²SCAN single point with band energies (9 atoms, 768 k-points, bands at 195 k-points, spin-polarised): 26 s on 16 vCPUs (AMD EPYC).", "Together these used 2.0 vCPU-hours."]}}